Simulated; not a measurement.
{"formula": "C16H16N6O8", "space_group": "C2", "property": "refractive index and optical absorption", "method": {"name": "r²SCAN+rVV10 by independent particles, moved to HSE06's gap, without excitons, local fields, phonons or spin–orbit coupling", "program": "dft", "known_error": "In our tests on three crystals of molecules or rare-gas atoms the refractive index was 6 to 9% too high, partly because their relaxed cells are denser than the measured ones."}, "notes": ["Local fields, which are strong in a molecule or a molecular ion, would lower the index most along its bonds, and can halve the birefringence, though they hardly changed a carbonate's.", "The onsets rest on HSE06's gap, which is too narrow in such crystals, and leave out excitons, which lower a real edge and so take back much of that error, or reverse it. In our two tests, that gap lay 0.3 and 0.4 eV above the measured edge of absorption.", "Coordinates of k are in the reciprocal axes of the conventional cell.", "The remaining notes are on the crystal's structure and ground state.", "In a crystal of molecules, the gap in r²SCAN+rVV10 was typically 35 to 45% narrower than by G₀W₀ in our tests."], "structure": {"cell": {"a": 12.465, "b": 7.516, "c": 10.092, "beta": 114.06}, "sites": [["C", "4c", 0.0164, 0, 0.1943], ["C", "4c", 0.046, 0.9823, 0.9667], ["C", "4c", 0.1021, 0.9304, 0.4269], ["C", "4c", 0.1041, 0.1158, 0.4138], ["C", "4c", 0.1496, 0.8472, 0.5615], ["C", "4c", 0.1521, 0.2261, 0.5343], ["C", "4c", 0.2011, 0.9567, 0.6815], ["C", "4c", 0.2022, 0.1427, 0.6683], ["H", "4c", 0.0256, 0.7332, 0.2575], ["H", "4c", 0.0324, 0.2794, 0.2243], ["H", "4c", 0.1025, 0.0994, 0.0071], ["H", "4c", 0.1466, 0.7045, 0.5734], ["H", "4c", 0.1514, 0.3694, 0.5233], ["H", "4c", 0.19, 0.8467, 0.0133], ["H", "4c", 0.2405, 0.8973, 0.7885], ["H", "4c", 0.2443, 0.2221, 0.7653], ["O", "4c", 0.0119, 0.5042, 0.7774], ["O", "4c", 0.1093, 0.8232, 0.0031], ["O", "4c", 0.1605, 0.3719, 0.9438], ["O", "4c", 0.1901, 0.5831, 0.8158], ["N", "4c", 0.047, 0.8645, 0.2872], ["N", "4c", 0.0509, 0.1526, 0.267], ["N", "4c", 0.1224, 0.4884, 0.8461]], "relaxed_in": "r²SCAN+rVV10", "starting_structure": "a measured one from the Crystallography Open Database"}, "values": {"refractive_index_at_long_wavelengths": 1.76, "electronic_permittivity": 3.11, "refractive_index_at_589_nm": 1.81, "refractive_index_at_589_nm_by_polarisation": {"at 7° from a": 1.59, "along b": 1.85, "nearly perpendicular to the ab plane": 1.98}, "birefringence_at_long_wavelengths": 0.331, "birefringence_at_589_nm": 0.383, "abbe_number": 21, "onset_of_direct_absorption_at_1_per_μm_eV": 4.26, "onset_above_band_gap_eV": 0.03, "onset_of_direct_absorption_at_10_per_μm_eV": 4.55, "direct_absorption_at_589_nm_per_μm": 0, "efficiency_of_an_ideal_solar_cell_0.5_μm_thick_by_direct_absorption_percent": 0.0}, "ground_state": {"method": "r²SCAN+rVV10", "program": "dft", "energy_above_hull_meV_per_atom": 350, "magnetic_order": "none"}, "notes_on_the_results": {"notes": ["Every transition is moved up by 0.73 eV, which makes the least direct gap 4.24 eV, as in HSE06. That is also its band gap, to within 0.02 eV.", "The transition across r²SCAN+rVV10's least direct gap, at the zone-boundary point k = (1, 0, 0), is weak: its Kane energy 2|p|²/m is 0.64 eV, as a mean over polarisations. The first transition at that point whose mean Kane energy is 1 eV or more lies 0.51 eV higher.", "Some polarisation reaches 1 per μm at 4.24 eV, and at 4.74 eV all of them do, a spread of 0.50 eV. The first polarisation lies along b and the last at 4° from a, 90° apart.", "Up to 11 eV, the mean ε₂, smoothed by 0.1 eV, has peaks of 3.3 at 5.0 eV, 8.7 at 6.4 eV and 1.5 at 9.2 eV.", "The remaining notes are on the crystal's structure and ground state.", "Its volume ends 7% smaller than in the measured structure from which it began. The calculation leaves out thermal and zero-point expansion."]}, "run_times": {"this_property": ["HSE06 single point with band energies (46 atoms, 15 k-points, bands at 5 k-points): 24 s on 16 vCPUs (AMD EPYC).", "r²SCAN+rVV10 single point with independent-particle optics (46 atoms, 48 k-points, 187 bands, k·p interpolation between the k-points): 55 s on 16 vCPUs (AMD EPYC).", "r²SCAN+rVV10 single point with independent-particle optics (46 atoms, 48 k-points, 1 k-point for the optics, 69 empty bands): 28 s on 16 vCPUs (AMD EPYC).", "Together these used 29 vCPU-minutes."]}}